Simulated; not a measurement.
{"formula": "LaNbO3(TeO3)", "space_group": "P-1", "property": "infrared spectrum", "method": {"name": "r²SCAN, from the harmonic vibrations at Γ and the Born charges", "program": "dft", "known_error": "In our tests of r²SCAN on 200 measured infrared and Raman lines of 41 crystals, half of the frequencies were within 1.6% and nine in ten within 7%, soft ones worst, but no intensity was compared with a measurement."}, "notes": ["By symmetry, the optical modes are 54Ag, seen in Raman spectra alone; and 51Au, seen in infrared spectra alone.", "The lines are at their harmonic, transverse frequencies. Stability away from Γ wasn't calculated. Only some are described one by one, mostly the strongest. Intensities are areas, averaged over directions and for a mole of the formula as it's written. A relative one has the largest as 100, and is null where symmetry forbids the line. Only the main shares of the kinetic energy are given. A line with no motion named may still stretch bonds.", "The values leave out spin–orbit coupling.", "The remaining notes are on the crystal's structure and ground state.", "In a wide-gap oxide of Ti, V, Nb, Ta, Mo or W, the gap in r²SCAN is typically 0 to 15% below the measured edge of absorption, by our tests."], "structure": {"cell": {"a": 6.809, "b": 7.438, "c": 10.794, "alpha": 79.73, "beta": 77, "gamma": 89.73}, "sites": [["La", "2i", 0.1712, 0.2157, 0.1546], ["La", "2i", 0.2609, 0.36, 0.4949], ["Nb", "2i", 0.315, 0.0443, 0.8027], ["Nb", "2i", 0.3263, 0.5399, 0.8002], ["Te", "2i", 0.1696, 0.7011, 0.2003], ["Te", "2i", 0.236, 0.87, 0.4977], ["O", "2i", 0.0004, 0.1011, 0.7875], ["O", "2i", 0.0072, 0.4803, 0.8197], ["O", "2i", 0.0319, 0.1786, 0.4043], ["O", "2i", 0.1056, 0.6268, 0.3836], ["O", "2i", 0.2132, 0.7848, 0.8179], ["O", "2i", 0.2494, 0.0662, 0.969], ["O", "2i", 0.318, 0.4457, 0.9642], ["O", "2i", 0.3185, 0.0418, 0.5895], ["O", "2i", 0.3485, 0.6509, 0.5731], ["O", "2i", 0.3564, 0.3148, 0.7193], ["O", "2i", 0.3956, 0.3897, 0.2583], ["O", "2i", 0.4155, 1.002, 0.2194]], "relaxed_in": "r²SCAN", "starting_structure": "a measured one from the Crystallography Open Database"}, "values": {"infrared_active_lines": 51, "strongest_line_cm-1": 479, "its_intensity_km_per_mol": 1497, "total_intensity_km_per_mol": 10140, "highest_polar_longitudinal_frequency_cm-1": 946, "lines": [{"frequency_cm-1": 65, "symmetry": "Ag", "relative_intensity": null, "raman_active": true, "kinetic_energy": "Nb 31%, La 30%, O 21%"}, {"frequency_cm-1": 221, "symmetry": "Au", "relative_intensity": 36, "raman_active": false, "kinetic_energy": "O 84%"}, {"frequency_cm-1": 447, "symmetry": "Au", "relative_intensity": 31, "raman_active": false, "kinetic_energy": "O 96%"}, {"frequency_cm-1": 479, "symmetry": "Au", "relative_intensity": 100, "raman_active": false, "kinetic_energy": "O 94%", "motion": "stretches Nb–O"}, {"frequency_cm-1": 589, "symmetry": "Au", "relative_intensity": 36, "raman_active": false, "kinetic_energy": "O 90%", "motion": "stretches Te–O"}, {"frequency_cm-1": 616, "symmetry": "Au", "relative_intensity": 30, "raman_active": false, "kinetic_energy": "O 91%", "motion": "stretches Te–O"}, {"frequency_cm-1": 633, "symmetry": "Au", "relative_intensity": 38, "raman_active": false, "kinetic_energy": "O 91%", "motion": "stretches Te–O"}, {"frequency_cm-1": 696, "symmetry": "Au", "relative_intensity": 43, "raman_active": false, "kinetic_energy": "O 92%", "motion": "stretches Te–O"}, {"frequency_cm-1": 730, "symmetry": "Au", "relative_intensity": 26, "raman_active": false, "kinetic_energy": "O 91%", "motion": "stretches Te–O"}, {"frequency_cm-1": 896, "symmetry": "Au", "relative_intensity": 45, "raman_active": false, "kinetic_energy": "O 90%", "motion": "stretches Nb–O"}], "all_absorbing_lines_cm-1": [76, 83, 99, 113, 118, 124, 129, 135, 141, 156, 159, 164, 178, 181, 186, 195, 205, 208, 212, 221, 232, 236, 240, 269, 280, 302, 314, 316, 322, 336, 342, 349, 363, 373, 403, 410, 429, 447, 460, 479, 574, 589, 616, 633, 645, 696, 715, 730, 787, 863, 896], "their_relative_intensities": [1, 0, 1, 1, 4, 4, 4, 2, 6, 1, 2, 4, 11, 13, 4, 1, 3, 16, 1, 36, 19, 6, 5, 8, 11, 19, 6, 8, 10, 3, 4, 2, 0, 11, 14, 22, 7, 31, 17, 100, 15, 36, 30, 38, 18, 43, 4, 26, 3, 2, 45]}, "ground_state": {"method": "r²SCAN", "program": "dft", "energy_above_hull_meV_per_atom": 0, "magnetic_order": "none"}, "notes_on_the_results": {"notes": ["The Born charges, as means over directions and each element's atoms, are 4.55 for La, 5.98 for Nb, 3.94 for Te and −2.41 for O."]}, "run_times": {"this_property": ["r²SCAN DFPT Γ-point phonons, permittivity and Born charges with their ground state (36 atoms, 24 k-points, 128-point k-mesh for the field's response in a reduced basis): 2.1 h on 16 vCPUs (AMD EPYC)."]}}